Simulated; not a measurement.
{"formula": "RbAuH4", "space_group": "C2/c", "property": "lattice thermal conductivity", "of": {"temperature_K": 300}, "method": {"name": "the phonons' Boltzmann equation with three-phonon, four-phonon and isotope scattering, and wave-like tunnelling between branches, on forces from r²SCAN", "program": "The DFT code, phono3py 4.13 and FourPhonon 1.3, with our own scripts for the force constants", "known_error": "In our tests near 300 K, some in PBEsol, crystals that were too anharmonic for this method or had imaginary modes came out at 0.3 to 4 times the measured value."}, "notes": ["The crystal is taken as perfectly ordered, and any mixing of its elements on one kind of site, as in a solid solution, would usually lower the conductivity, and greatly if their masses differ widely.", "Wavevectors q are in the reciprocal axes of the conventional cell.", "The values leave out spin–orbit coupling.", "The remaining notes are on the crystal's structure and ground state.", "The gap in r²SCAN is typically 20 to 30% too narrow, by our tests."], "caution": "Some of these results are doubtful; see the notes after them.", "structure": {"cell": {"a": 10.092, "b": 5.33, "c": 8.109, "beta": 108.58}, "sites": [["Rb", "4e", 0, 0.2167, 0.25], ["Au", "4c", 0.25, 0.25, 0], ["H", "8f", 0.0819, 0.2962, 0.929], ["H", "8f", 0.2247, -0.0006, 0.1016]], "relaxed_in": "r²SCAN", "starting_structure": "a calculated one, made by putting other elements into a structure from the Materials Project or the Crystallography Open Database and relaxing it with the learned potential PET-OMat"}, "values": {"conductivity_W_per_m_K": null}, "ground_state": {"method": "r²SCAN", "program": "dft", "energy_above_hull_meV_per_atom": 35, "magnetic_order": "none"}, "notes_on_the_results": {"notes": ["The conductivity isn't settled, since the calculation gives its phonons a mean width of 30.1% of their frequencies, counting none as over 100%, which is too wide for the method, whose limit is 8%. That width may be the method's error, since the crystal has stiff bonds, with phonons up to 2157 cm⁻¹, and where such bonds swing, as in a molecular ion, this method can overstate four-phonon scattering. Without four-phonon scattering, whose calculated rates are unsure once they are so high, the mean width would be 3.9%. The fitted force constants give no imaginary phonon.", "The solution itself came to 1.99 W/(m K), as a mean over directions. That and the figures below may be far off, and count as no values. In our tests, crystals that were too anharmonic mostly came out at 0.4 to 0.9 times their measured conductivities, but CuI at 4 times. The force constants were fitted to the forces in 118 randomly displaced supercells, with Born charges found by perturbation theory with r²SCAN.", "By direction, the solution came to 2.43 W/(m K) along a, 2.28 along b and 1.31 along c, and its principal values are 1.26, 2.28 and 2.44. The lowest lies 6° from the normal to a and b.", "The heat capacity is 1.33 MJ/(m³ K). In displacements as large as classical thermal motion's, the cubic forces are 20% of the harmonic ones. The strongest bonds set that figure, which says little of a loosely held atom. Over all the modes, most of which carry little heat, the phonons' widths are on average 30.1% of their frequencies, and would be 3.9% without four-phonon scattering. Four-phonon collisions make 50% of the scattering of those that carry the heat.", "Half of the heat is carried by phonons below 26 cm⁻¹, and nine tenths below 47, in a spectrum that reaches 2157 and whose widest gap runs from 880 to 1785. Half is carried by free paths of over 5.1 nm, in modes that hold 4.3% of the heat capacity. Half is carried by phonons that are faster than 1.1 km/s, and half by those that live longer than 4.3 ps. These medians follow whichever modes still carry the heat, so more scattering can raise them.", "By frequency, in steps of 10 cm⁻¹ from zero, the shares of the heat are 9, 23, 28, 21, 11, 1, 3 and 3%, with 2% above 80. By branch, counted from the lowest at each wavevector, the first 6 carry 23, 23, 23, 11, 7 and 5%, and the other 30 together 9%.", "These are the 8 modes with the largest shares of the heat on this mesh of 770 wavevectors, each with its number of equivalent wavevectors, its frequency, speed and lifetime, and their joint share: branch 3 at q = (1/5, 0, 0), ×2, 14 cm⁻¹, 2.0 km/s, 25 ps, 2.2%; branch 3 at q = (0, 0, 1/7), ×2, 10 cm⁻¹, 1.6 km/s, 43 ps, 2.1%; branch 3 at q = (0, 1/11, 0), ×2, 12 cm⁻¹, 2.0 km/s, 21 ps, 1.5%; branch 3 at q = (0, 1/11, 1/7), ×4, 17 cm⁻¹, 2.2 km/s, 7.8 ps, 1.2%; branch 3 at q = (1/5, 1/11, 0), ×4, 20 cm⁻¹, 2.2 km/s, 5.9 ps, 0.9%; branch 3 at q = (1/5, 1/11, −1/7), ×4, 20 cm⁻¹, 2.1 km/s, 6.2 ps, 0.9%; branch 1 at q = (1/5, 0, −1/7), ×2, 6 cm⁻¹, 1.0 km/s, 39 ps, 0.9%; branch 2 at q = (1/5, 1/11, 0), ×4, 11 cm⁻¹, 1.6 km/s, 9.4 ps, 0.8%. The modes nearest Γ also stand for the longer waves that the mesh misses, so their shares, and those of the lowest frequencies, depend on the mesh. The four-phonon rates are sampled at random, so the lifetime and share of a mode that is scattered mostly that way can be far off.", "It would be 36% higher without four-phonon scattering, the same with one isotope of each element, and the same by relaxation times, which treat every collision as resisting the flow. Tunnelling between modes gives 75% of it, or 1.5 W/(m K), which is left out of the shares of the heat above. In grains of 100 nm, whose walls scatter every phonon, it is 1.95 W/(m K), or 98% as much. That includes 1.5 W/(m K) of tunnelling, which was calculated again with the walls' scattering added to the modes' widths. Of the heat in those grains, tunnelling aside, half is carried below 27 cm⁻¹ and nine tenths below 48, and the lowest three branches carry 67%. With tunnelling, the conductivity within such a grain is 2.37 W/(m K) along a, 2.25 along b and 1.28 along c. Tunnelling isn't calculated again for the mean values without four-phonon scattering and with one isotope of each element, but is held at 1.5 W/(m K).", "By the fitted force constants, the lowest optical mode at Γ is 43 cm⁻¹, moving the atoms mostly along a, with 98% of its kinetic energy on Au; and the lowest mode of the waves that double the cell, at the zone-boundary point q = (1, 0, 0), is 14 cm⁻¹, with 73% of its kinetic energy on Au and 25% on Rb. Under 40 cm⁻¹ the fit can be off by tens of cm⁻¹, and can hide a weak instability. A mode can be low because its atoms are heavy, so these shares needn't show which atom is held most loosely.", "At 300 K its phonons are strongly damped. Heat then also shifts their frequencies, which is left out, and can change the value by a third or more. The widths and the four-phonon share may be too high, and the conductivity too low, since the crystal has stiff bonds, with phonons up to 2157 cm⁻¹, and where such bonds swing, as in a molecular ion, this method can overstate four-phonon scattering. Hydrogen's zero-point motion is large, and its effect on the force constants is left out. In our test, r²SCAN gave LiH 1.5 times its measured conductivity, and NaH 3 times a pressed pellet's.", "A separate calculation of its harmonic spectrum, by frozen waves, found no imaginary mode at its own wavevectors."]}, "run_times": {"this_property": ["Drawing of randomly displaced supercells: 2 s on 4 vCPUs (Intel Xeon).", "r²SCAN single point, 86 runs: from 7 s (48 atoms, 2×2×2 k-mesh) to 28 s (60 atoms, 18 k-points) on 16 vCPUs (Intel Xeon), summing to 17 min.", "r²SCAN single point, 36 runs: from 11 s (36 atoms, 2×2×2 k-mesh) to 30 s (36 atoms, 12 k-points) on 4 vCPUs (Intel Xeon), summing to 12 min.", "r²SCAN DFPT permittivity and Born charges with their ground state (12 atoms, 64 k-points, further k-points of its own for the field's response): 13 s on 16 vCPUs (Intel Xeon).", "phono3py and FourPhonon, phonon Boltzmann transport with three-phonon scattering and randomly sampled four-phonon processes, after a fit of force constants to given forces (12 atoms, 770 three-phonon q-points): 7.7 min on 16 vCPUs (AMD EPYC).", "Together these used 7.5 vCPU-hours."]}}